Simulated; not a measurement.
{"material": "amorphous Tm₀.₉Hf₀.₁O₁.₅₅ on 4H-SiC", "family": "amorphous insulators on GaN and silicon carbide", "design": {"channel": "4H-SiC", "host": "Tm", "guest": "Hf", "share": 0.1, "nitrogen": 0}, "what": "one cell of amorphous Tm₀.₉Hf₀.₁O₁.₅₅", "formula": "Hf4Tm36O62", "method": "Quenched from the melt with the learned potential PET-MAD, which also gave the vibrations, and relaxed with its cell in r²SCAN (our DFT code). The gap with vibrations is from one snapshot, so its difference from the gap at rest is noisy. A gap is at Γ. It passes over one filled level for every 20 anions, and up to as many empty ones that are spread over fewer than ten atoms. The optical permittivity is from r²SCAN in VASP.", "check_against_measurements": {"summary": "Barriers for holes were compared with 18 photoemission values from three groups, mostly of simple oxides on GaN. A change of insulator within one group's values was 0.63 eV off, against 1.03 eV for predicting no change, but among the metal oxides alone it was hardly better than predicting no change. Barriers for electrons failed the same check (1.6 eV off, no better than no change), and oxynitrides, the interface's own dipole and the other properties are unchecked.", "properties": {"barrier for holes": {"bar": "missed, with an error in a change of 0.63 eV, where 0.5 was allowed and predicting no change gives 1.03", "least_change_taken_as_resolved": "0.65 eV"}}, "failed": {"barrier for electrons": "an error in a change of 1.63 eV, against a bar of 0.50 and 1.60 for predicting no change"}}, "known_limit": "Against 12 measured cases on GaN and SiC, ten of this method's conduction edges were within about 0.8 eV, as often high as low. MgO's was about 3 eV too low, and that of an oxide of Al and Ti 1.5 eV too high. So a change in the barrier for electrons between insulators was no better than predicting none. Where our DFT code holds a lanthanide's 4f shell in the core, it uses pslibrary's PAW files with an added f projector. That projector was set by agreement with VASP, so a repeat in VASP isn't wholly independent.", "caveats": ["The learned potential treated Tm as Lu. DFT has Tm with its 4f shell in the core, so the edges leave out any 4f levels.", "By our own rule, a cell is partly crystallised if its cations' strongest Bragg peak is over half a perfect crystal's. Glassy ones have 0.15 to 0.4 of it, and some lie between.", "The hybrid's gaps of these glasses can miss those of real films by about 2 eV either way. Silica's is 9.9 eV against a measured 8.9 (Afanas'ev and Stesmans, 2000), and MgO's barriers on GaN are 2.3 eV for holes and 0.1 for electrons, against a measured 1.2 and 2.8 (Supardan and colleagues, 2019)."], "quench_ps": 14.4, "partly_crystallised": false, "density_g_cm3": 9.02, "optical_permittivity_zz": 3.82, "gap_ev": {"r2scan": 4.207, "hse06": 5.195, "dielectric_dependent_pbe0": 6.037, "dielectric_dependent_pbe0_with_vibrations": 5.942}, "cations": {"Hf": {"anions_around": 6.0, "median_bond_angstrom": 2.082}, "Tm": {"anions_around": 6.083, "median_bond_angstrom": 2.233}}, "largest_force_left_ev_angstrom": 0.016, "structure_from_learned_potential": {"lattice_angstrom": [[11.242, 0.0, 0.0], [0.0, 11.242, 0.0], [0.0, 0.0, 11.242]], "sites_fractional": [["O", 0.5468, 0.7248, 0.0693], ["O", 0.1946, 0.88, 0.4079], ["Tm", 0.9311, 0.309, 0.8684], ["O", 0.0141, 0.9709, 0.1236], ["Tm", 0.9342, 0.5373, 0.0828], ["Tm", 0.2384, 0.8082, 0.7651], ["O", 0.865, 0.611, 0.7109], ["Tm", 0.6992, 0.0449, 0.7676], ["O", 0.7129, 0.1176, 0.3893], ["O", 0.8085, 0.4352, 0.9728], ["Tm", 0.0575, 0.4362, 0.347], ["O", 0.7107, 0.8041, 0.2195], ["Tm", 0.1706, 0.2439, 0.6406], ["O", 0.5786, 0.3401, 0.4329], ["O", 0.2357, 0.0581, 0.2389], ["Tm", 0.1754, 0.1152, 0.9112], ["Tm", 0.9178, 0.7594, 0.8269], ["Tm", 0.8709, 0.7447, 0.306], ["O", 0.5084, 0.226, 0.9968], ["Tm", 0.1947, 0.4209, 0.0834], ["O", 0.048, 0.447, 0.9404], ["Tm", 0.424, 0.8727, 0.0169], ["Tm", 0.439, 0.4077, 0.2959], ["Hf", 0.072, 0.9647, 0.2937], ["O", 0.7125, 0.6991, 0.8765], ["O", 0.5774, 0.9203, 0.8942], ["O", 0.4102, 0.8566, 0.6639], ["O", 0.512, 0.9696, 0.4083], ["O", 0.019, 0.8363, 0.672], ["O", 0.3811, 0.4151, 0.677], ["Tm", 0.6772, 0.2993, 0.0207], ["O", 0.7698, 0.0057, 0.1028], ["O", 0.3184, 0.0144, 0.9715], ["Tm", 0.2368, 0.2033, 0.3643], ["O", 0.8181, 0.9207, 0.8669], ["O", 0.763, 0.2851, 0.1881], ["O", 0.3832, 0.7325, 0.8806], ["O", 0.2762, 0.8158, 0.1416], ["O", 0.05, 0.7799, 0.2578], ["O", 0.0842, 0.4233, 0.6832], ["Tm", 0.7174, 0.5186, 0.8236], ["Tm", 0.5674, 0.6727, 0.253], ["Tm", 0.889, 0.119, 0.4658], ["Hf", 0.0172, 0.0139, 0.7004], ["O", 0.2046, 0.9908, 0.7298], ["O", 0.0192, 0.381, 0.1711], ["O", 0.2639, 0.2564, 0.0145], ["Tm", 0.3562, 0.9249, 0.2978], ["O", 0.1051, 0.7147, 0.8792], ["Tm", 0.3803, 0.0544, 0.6804], ["Tm", 0.5378, 0.1579, 0.4624], ["O", 0.0416, 0.9592, 0.8911], ["O", 0.9979, 0.1843, 0.0094], ["O", 0.3325, 0.1487, 0.5252], ["O", 0.4147, 0.7476, 0.3449], ["O", 0.9029, 0.7299, 0.0298], ["O", 0.0459, 0.1837, 0.7779], ["O", 0.7817, 0.1684, 0.9072], ["Tm", 0.3999, 0.3281, 0.867], ["Tm", 0.0892, 0.7934, 0.0625], ["O", 0.9066, 0.6983, 0.4858], ["O", 0.6014, 0.4896, 0.2321], ["O", 0.8742, 0.5527, 0.268], ["Hf", 0.901, 0.0315, 0.9854], ["O", 0.5594, 0.4492, 0.9134], ["O", 0.203, 0.6613, 0.6491], ["Tm", 0.3858, 0.1412, 0.1095], ["O", 0.9138, 0.9422, 0.3775], ["Tm", 0.2572, 0.5024, 0.5523], ["Tm", 0.9373, 0.2205, 0.1828], ["O", 0.1699, 0.3468, 0.4801], ["Tm", 0.4445, 0.5824, 0.9931], ["O", 0.6518, 0.71, 0.4259], ["O", 0.0337, 0.1471, 0.3237], ["O", 0.2975, 0.4812, 0.9222], ["O", 0.5603, 0.1169, 0.6551], ["Tm", 0.0881, 0.7534, 0.5105], ["O", 0.4131, 0.5197, 0.449], ["O", 0.068, 0.1038, 0.5551], ["Tm", 0.152, 0.54, 0.8177], ["O", 0.3704, 0.5469, 0.1646], ["Tm", 0.9034, 0.4438, 0.6018], ["O", 0.1214, 0.6019, 0.1227], ["O", 0.4927, 0.9799, 0.1646], ["O", 0.7376, 0.5037, 0.5198], ["O", 0.8077, 0.3663, 0.7334], ["O", 0.4235, 0.2124, 0.292], ["Tm", 0.5114, 0.8145, 0.5053], ["Tm", 0.742, 0.4105, 0.3388], ["Tm", 0.6642, 0.9886, 0.2595], ["Tm", 0.713, 0.8232, 0.0203], ["O", 0.5993, 0.6061, 0.6798], ["Hf", 0.7496, 0.679, 0.5735], ["O", 0.8486, 0.0597, 0.6482], ["O", 0.6666, 0.8332, 0.6353], ["O", 0.1477, 0.5929, 0.414], ["O", 0.9076, 0.3373, 0.4357], ["Tm", 0.5386, 0.4582, 0.5742], ["Tm", 0.246, 0.6654, 0.2588], ["O", 0.2374, 0.3735, 0.2661], ["Tm", 0.554, 0.7711, 0.7797], ["O", 0.2983, 0.1982, 0.7779]]}, "structure_after_r2scan": {"lattice_angstrom": [[10.975, -0.048, 0.057], [-0.048, 11.272, 0.043], [0.057, 0.043, 11.59]], "sites_fractional": [["O", 0.5317, 0.7463, 0.0931], ["O", 0.191, 0.8589, 0.3844], ["Tm", 0.9491, 0.3246, 0.851], ["O", 0.0044, 0.989, 0.1181], ["Tm", 0.9367, 0.5298, 0.0809], ["Tm", 0.2374, 0.808, 0.7548], ["O", 0.8504, 0.6319, 0.7227], ["Tm", 0.7025, 0.0353, 0.7508], ["O", 0.7217, 0.1122, 0.3765], ["O", 0.8154, 0.4323, 0.9652], ["Tm", 0.0563, 0.4327, 0.3433], ["O", 0.719, 0.7977, 0.2217], ["Tm", 0.2059, 0.266, 0.6532], ["O", 0.5819, 0.3348, 0.433], ["O", 0.23, 0.0578, 0.258], ["Tm", 0.172, 0.116, 0.9134], ["Tm", 0.9339, 0.7775, 0.8173], ["Tm", 0.8651, 0.7289, 0.3222], ["O", 0.5024, 0.2404, 0.0346], ["Tm", 0.2057, 0.4313, 0.0907], ["O", 0.0606, 0.4524, 0.9444], ["Tm", 0.4222, 0.8893, 0.009], ["Tm", 0.4393, 0.4027, 0.3005], ["Hf", 0.0661, 0.9577, 0.2842], ["O", 0.6397, 0.6786, 0.9059], ["O", 0.5268, 0.9556, 0.8407], ["O", 0.4031, 0.8501, 0.6496], ["O", 0.5159, 0.9657, 0.3965], ["O", 0.0434, 0.8468, 0.6678], ["O", 0.3515, 0.4175, 0.6758], ["Tm", 0.685, 0.2914, 0.0156], ["O", 0.7543, 0.992, 0.0877], ["O", 0.2949, 0.02, 0.0069], ["Tm", 0.2263, 0.1948, 0.3916], ["O", 0.7896, 0.9011, 0.8718], ["O", 0.7741, 0.2791, 0.179], ["O", 0.38, 0.7397, 0.8821], ["O", 0.2712, 0.8207, 0.1392], ["O", 0.0292, 0.7828, 0.2355], ["O", 0.0716, 0.4222, 0.7061], ["Tm", 0.7173, 0.5211, 0.8282], ["Tm", 0.564, 0.6677, 0.2605], ["Tm", 0.8925, 0.115, 0.4631], ["Hf", 0.042, 0.0292, 0.685], ["O", 0.218, 0.9944, 0.75], ["O", 0.0253, 0.3779, 0.1685], ["O", 0.2544, 0.2609, 0.0175], ["Tm", 0.358, 0.9201, 0.2889], ["O", 0.1115, 0.7159, 0.8757], ["Tm", 0.4034, 0.051, 0.7008], ["Tm", 0.537, 0.1519, 0.4572], ["O", 0.0225, 0.9567, 0.8817], ["O", 0.9862, 0.187, 0.9883], ["O", 0.3451, 0.1582, 0.5434], ["O", 0.4121, 0.7453, 0.3487], ["O", 0.8984, 0.7164, 0.0093], ["O", 0.0636, 0.1881, 0.7681], ["O", 0.7695, 0.1578, 0.8914], ["Tm", 0.4027, 0.325, 0.8967], ["Tm", 0.088, 0.7953, 0.0555], ["O", 0.9113, 0.671, 0.4982], ["O", 0.6076, 0.4871, 0.2366], ["O", 0.8797, 0.5432, 0.27], ["Hf", 0.883, 0.0329, 0.9713], ["O", 0.5658, 0.4362, 0.9143], ["O", 0.1966, 0.6602, 0.643], ["Tm", 0.3662, 0.1494, 0.1312], ["O", 0.9314, 0.9242, 0.4007], ["Tm", 0.2591, 0.516, 0.5399], ["Tm", 0.9518, 0.2096, 0.1679], ["O", 0.1666, 0.357, 0.4893], ["Tm", 0.4653, 0.5954, 0.993], ["O", 0.6631, 0.7163, 0.4246], ["O", 0.0232, 0.14, 0.323], ["O", 0.3128, 0.4885, 0.9338], ["O", 0.5774, 0.1175, 0.6383], ["Tm", 0.0851, 0.7567, 0.5084], ["O", 0.4268, 0.517, 0.4508], ["O", 0.0959, 0.1144, 0.5451], ["Tm", 0.1704, 0.5402, 0.8195], ["O", 0.3743, 0.5486, 0.1697], ["Tm", 0.9079, 0.4522, 0.5957], ["O", 0.1211, 0.6068, 0.1197], ["O", 0.4882, 0.9918, 0.1597], ["O", 0.7307, 0.5018, 0.5209], ["O", 0.8087, 0.3791, 0.7294], ["O", 0.4168, 0.2074, 0.3094], ["Tm", 0.5128, 0.8157, 0.4991], ["Tm", 0.7456, 0.3968, 0.3358], ["Tm", 0.6623, 0.9859, 0.2502], ["Tm", 0.722, 0.8003, 0.0314], ["O", 0.5924, 0.6049, 0.6772], ["Hf", 0.7429, 0.6751, 0.5785], ["O", 0.8654, 0.0536, 0.6446], ["O", 0.6672, 0.8346, 0.6335], ["O", 0.1428, 0.5957, 0.4057], ["O", 0.9079, 0.3373, 0.4415], ["Tm", 0.5417, 0.446, 0.5776], ["Tm", 0.2405, 0.6728, 0.2551], ["O", 0.2372, 0.3636, 0.2714], ["Tm", 0.5437, 0.7761, 0.7725], ["O", 0.3211, 0.1949, 0.7937]]}, "run_times": ["r²SCAN and HSE06 on the channel's crystal in our DFT code (8 atoms): 8 s on 16 vCPUs (Intel Xeon).", "melt, quench and vibrations of the glass with PET-MAD, 6 runs (102 atoms): 2,178 to 2,396 s each on 4 vCPUs (AMD EPYC).", "r²SCAN relaxation of the glass in our DFT code, 6 runs (102 atoms): 205 to 801 s each on 16 vCPUs (Intel Xeon).", "levels of the glass in our DFT code, once with HSE06 and twice with dielectric-dependent PBE0, 6 runs (102 atoms): 375 to 832 s each on 16 vCPUs (Intel Xeon).", "melt and quench of the insulator on the channel with PET-MAD, 10 runs (272 atoms): 679 to 2,833 s each on 16 vCPUs (AMD EPYC, Intel Xeon).", "r²SCAN relaxation of the stack in our DFT code, 10 runs (368 atoms): 274 to 863 s each on 16 vCPUs (Intel Xeon)."]}